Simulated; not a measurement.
{"formula": "Ce3Tb5N8", "space_group": "R-3m", "property": "relaxed structure and formation energy", "method": {"name": "r²SCAN", "program": "our DFT code", "known_error": "On compounds of trivalent lanthanides with 4f in the core in our tests, it missed measured volumes by 1.5% and five formation enthalpies by 0.1 eV per atom on average. Its competing phases and elements may have used any of our builds. Put on one zero, their energies agreed within 0.13 meV per atom in nine of ten, but about one magnetic run in fifty ended in another state."}, "notes": ["A learned potential took the relaxation's first steps, and DFT finished it. No distortion of lower symmetry was looked for, except any that an order of spins or orbitals brings, so the crystal may be unstable against one.", "The hull is built from a list of measured and predicted phases of these elements, in the same method. Most of those were relaxed by a learned potential and then loosely by DFT, which in a few left the potential's cell as it was.", "The states at the Fermi level are averaged over about 0.1 eV.", "A label such as Tb1 counts that element's sites, in the structure's order.", "Our list of phases has no other structure of this formula, so none was compared.", "Tb is calculated as trivalent, with its 4f electrons held in the core, so their moment and levels are left out. Its PAW file is pslibrary's, regenerated with an added f projector that was set by agreement with VASP.", "Holding 4f in the core leaves false steps in formation energy from one lanthanide to the next. The energy above the hull mostly cancels these steps. r²SCAN leaves the 4f electron of trivalent Ce at the Fermi level, which can make an insulator a metal. A partly filled 4f shell has several states in r²SCAN, and a calculation can end in one that is up to 0.1 eV per atom above the lowest. A frozen 4f shell overstates the lanthanides' contraction.", "r²SCAN can give a metal moments that are too large, or that the real one lacks, and can choose the wrong order.", "The moment on Ce is the spin alone, without the orbital moment, which opposes the spin and is usually larger."], "caution": "Some of these results are doubtful; see the notes after them.", "values": {"formation_energy_eV_per_atom": -1.843, "energy_above_hull_meV_per_atom": 8, "band_gap_eV": 0.0, "states_at_fermi_level_per_eV_per_atom": 0.38, "unenhanced_sommerfeld_coefficient_mJ_per_K2_per_mol_of_atoms": 0.9, "density_g_per_cm3": 8.93, "volume_Å3_per_atom": 15.43, "magnetic_order_without_the_4f_moments_of_Tb": "antiferromagnetic", "kind_of_order_is_decided_in_this_method": false, "net_moment_without_the_4f_moments_of_Tb_μB_per_formula_unit": 0.0, "dimensions_of_bonding": 3, "is_polar": false, "nearest_neighbours_Å": {"Tb–N": 2.48, "Ce–N": 2.49}, "neighbours": {"Ce": "6 N (4 at 2.49 and 2 at 2.50 Å), 4 Ce at 3.52 Å and 8 Tb at 3.52 Å [CeN₆ octahedron]", "Tb1": "6 N at 2.49 Å, 6 Tb at 3.52 Å and 6 Ce at 3.52 Å [TbN₆ octahedron]", "Tb2": "6 N at 2.49 Å, 6 Ce at 3.52 Å and 6 Tb at 3.52 Å [TbN₆ octahedron]", "Tb3": "6 N (2 at 2.48 and 4 at 2.49 Å), 8 Tb at 3.52 Å and 4 Ce at 3.52 Å [TbN₆ octahedron]", "N1": "3 Tb at 2.48 Å and 3 Ce at 2.50 Å", "N2": "4 Tb at 2.49 Å and 2 Ce at 2.49 Å"}, "lowest_mixture_of_other_formulas": [{"formula": "CeTb5N6", "space_group": "C2/m", "share_of_atoms": 0.75, "formation_energy_eV_per_atom": -1.902, "structure_is_from": "Alexandria"}, {"formula": "CeN", "space_group": "Fm-3m", "share_of_atoms": 0.25, "formation_energy_eV_per_atom": -1.7, "structure_is_from": "the Materials Project"}], "energy_above_that_mixture_meV_per_atom": 8}, "structure": {"cell": {"a": 7.038, "c": 17.267}, "sites": [["Ce", "9d", 0.5, 0, 0.5], ["Tb", "3a", 0, 0, 0], ["Tb", "3b", 0, 0, 0.5], ["Tb", "9e", 0.5, 0, 0], ["N", "6c", 0, 0, 0.2515], ["N", "18h", 0.1669, 0.8331, 0.0831]], "relaxed_in": "r²SCAN", "before_relaxation": {"source": "a calculated one from the Alexandria database", "space_group": "R-3m", "cell": {"a": 7.045, "c": 17.244}, "sites": [["Ce", "9d", 0.5, 0, 0.5], ["Tb", "3a", 0, 0, 0], ["Tb", "3b", 0, 0, 0.5], ["Tb", "9e", 0.5, 0, 0], ["N", "6c", 0, 0, 0.2501], ["N", "18h", 0.1659, 0.8341, 0.0841]]}}, "notes_on_the_results": {"notes": ["Through its 6 N, Ce shares edges with 4 Ce and 8 Tb, and corners with 6 Tb. Through their 6 N, Tb1 and Tb2 each share edges with 6 Ce and 6 Tb, and corners with 6 Tb (Tb–N–Tb 180°). Through its 6 N, Tb3 shares edges with 4 Ce and 8 Tb, and corners with 6 Ce.", "The formation energy is relative to fcc Ce, hcp Tb (taken without spin, though weak 5d moments would lower that metal by about 20 meV per atom in r²SCAN with 4f frozen) and N₂ molecules.", "The relaxed crystal is itself among the listed phases, one from Alexandria.", "The magnetic order is undecided, since the lowest states are too close to rank with confidence."]}, "run_times": {"relaxation_and_ground_state": ["The learned potential PET-OMat, first guess at the structure, which DFT may not use (16 atoms): 13 s on 4 vCPUs (AMD EPYC).", "Our DFT code, r²SCAN single point, 2 runs (16 atoms): 9 s (50 k-points, spin-polarised) and 10 s (6×6×6 k-mesh, light settings) on 4 vCPUs (AMD EPYC).", "Our DFT code, r²SCAN single point, 11 runs (spin-polarised): from 7 s (16 atoms, 6×6×6 k-mesh, light settings) to 40 s (32 atoms, 108 k-points, light settings) on 16 vCPUs (AMD EPYC), summing to 4.0 min.", "Our DFT code, r²SCAN relaxation (16 atoms, 196 k-points, spin-polarised, 6 steps): 12 s on 16 vCPUs (AMD EPYC).", "Our DFT code, r²SCAN single point with band energies (32 atoms, 196 k-points, bands at 68 k-points, spin-polarised): 44 s on 16 vCPUs (AMD EPYC).", "Together these used 81 vCPU-minutes."]}}